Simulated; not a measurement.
{"formula": "Cs5KBi2", "space_group": "P-6m2", "property": "relaxed structure and formation energy", "method": {"name": "r²SCAN+rVV10", "program": "dft"}, "notes": ["A learned potential took the relaxation's first steps, and DFT finished it. No distortion of lower symmetry was looked for, except any that an order of spins or orbitals brings, so the crystal may be unstable against one.", "The hull is built from a list of measured and predicted phases of these elements, in the same method. Most of those were relaxed by a learned potential and then loosely by DFT, which in a few left the potential's cell as it was.", "Without spin–orbit coupling, which lowers free atoms of Tl, Pb, Bi and Po, the cohesive energy is too high.", "A label such as Cs1 counts that element's sites, in the structure's order.", "The formation energy is relative to bcc Cs, bcc K and rhombohedral Bi.", "Our list of phases has no other structure of this formula, so none was compared.", "Without spin–orbit coupling, the gap in r²SCAN+rVV10 of a compound of Pb, Bi or Po can be far wider than the real one, as it is in PbTe and Bi₂Te₃."], "caution": "Some of these results are doubtful; see the notes after them.", "values": {"formation_energy_eV_per_atom": -0.517, "energy_above_hull_meV_per_atom": 24, "cohesive_energy_eV_per_atom": 1.76, "band_gap_eV": 0.07, "gap_is_direct": false, "least_direct_gap_eV": 0.4, "density_g_per_cm3": 4.3, "volume_Å3_per_atom": 54.16, "magnetic_order": "none", "formation_energy_with_spin_orbit_eV_per_atom": -0.516, "band_gap_with_spin_orbit_eV": 0.0, "states_at_fermi_level_with_spin_orbit_per_eV_per_atom": null, "dimensions_of_bonding": 3, "is_polar": false, "nearest_neighbours_Å": {"Cs–Bi": 3.75, "K–Bi": 3.75, "Cs–Cs": 3.91}, "neighbours": {"Cs1": "3 Bi at 3.75 Å and 6 Cs at 4.23 Å", "Cs2": "4 Cs (1 at 3.95 and 3 at 4.25 Å), 4 Bi (1 at 3.96 and 3 at 4.24 Å) and 3 K at 4.24 Å", "Cs3": "7 Cs (1 at 3.91, 3 at 4.23 and 3 at 4.25 Å) and 4 Bi (1 at 3.98 and 3 at 4.23 Å)", "K": "3 Bi at 3.75 Å and 6 Cs at 4.24 Å", "Bi1": "11 Cs (3 at 3.75, 2 at 3.96 and 6 at 4.23 Å)", "Bi2": "3 K at 3.75 Å and 8 Cs (2 at 3.98 and 6 at 4.24 Å)"}, "lowest_mixture_of_other_formulas": [{"formula": "Cs3Bi", "space_group": "Fm-3m", "share_of_atoms": 0.75, "formation_energy_eV_per_atom": -0.538, "structure_is_from": "the Materials Project"}, {"formula": "CsK2Bi", "space_group": "Fm-3m", "share_of_atoms": 0.25, "formation_energy_eV_per_atom": -0.552, "structure_is_from": "the Materials Project"}], "energy_above_that_mixture_meV_per_atom": 24}, "structure": {"cell": {"a": 6.49, "c": 11.88}, "sites": [["Cs", "1a", 0, 0, 0], ["Cs", "2h", "1/3", "2/3", 0.3337], ["Cs", "2i", "2/3", "1/3", 0.1647], ["K", "1b", 0, 0, 0.5], ["Bi", "1c", "1/3", "2/3", 0], ["Bi", "1f", "2/3", "1/3", 0.5]], "relaxed_in": "r²SCAN+rVV10", "before_relaxation": {"source": "a calculated one from the Open Quantum Materials Database", "space_group": "P-6m2", "cell": {"a": 6.609, "c": 12.199}, "sites": [["Cs", "1a", 0, 0, 0], ["Cs", "2h", "1/3", "2/3", 0.3343], ["Cs", "2i", "2/3", "1/3", 0.1671], ["K", "1b", 0, 0, 0.5], ["Bi", "1c", "1/3", "2/3", 0], ["Bi", "1f", "2/3", "1/3", 0.5]]}}, "notes_on_the_results": {"notes": ["The values with spin–orbit coupling rest on a further run, with no atom moved. All the others leave it out. Its states at the Fermi level have no value with spin–orbit coupling, since the mesh of k-points doesn't resolve so few.", "With a gap as narrow as this crystal's, r²SCAN+rVV10 can put the wrong valley lowest, as it does in Ge.", "The relaxed crystal is itself among the listed phases, one from OQMD.", "No moments survive from a start with parallel spins.", "The band gap is indirect, from H to Γ. The least direct gap lies at Γ.", "With spin–orbit coupling it has no gap, as the valence and conduction bands overlap by at least 0.18 eV."], "on_the_method": {"known_error": "On compounds with a large volume per atom in our tests, it missed measured formation enthalpies by 0.06 eV per atom and volumes by 1.7% on average. Its competing phases and elements may have used any of our builds. Put on one zero, their energies agreed within 0.13 meV per atom in nine of ten, but about one magnetic run in fifty ended in another state."}}, "run_times": {"relaxation_and_ground_state": ["The learned potential PET-MAD, first guess at the structure, which DFT may not use (8 atoms): 9 s on 4 vCPUs (AMD EPYC).", "r²SCAN+rVV10 single point, 4 runs (8 atoms): from 10 s (108 k-points, light settings) to 22 s (32 k-points, spin-polarised) on 4 vCPUs (Intel Xeon), summing to 63 s.", "r²SCAN+rVV10 relaxation, 2 runs (8 atoms): 6 s (108 k-points, 5 steps) and 17 s (320 k-points, 3 steps) on 16 vCPUs.", "r²SCAN+rVV10 single point with band energies (8 atoms, 144 k-points, bands at 65 k-points): 17 s on 16 vCPUs (Intel Xeon).", "r²SCAN+rVV10 single point with band energies (8 atoms, 144 k-points, bands at 12 k-points): 29 s on 4 vCPUs (Intel Xeon).", "r²SCAN+rVV10+SOC single point with band energies (8 atoms, 75 k-points, bands at 10 k-points): 20 s on 16 vCPUs (Intel Xeon).", "r²SCAN+rVV10+SOC single point with density of states (8 atoms, 75 k-points, 600-point k-mesh for the density of states): 33 s on 16 vCPUs (Intel Xeon).", "Together these used 32 vCPU-minutes."]}}